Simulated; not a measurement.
{"formula": "Mg2CrV3S8", "space_group": "R-3m", "property": "relaxed structure and formation energy", "method": {"name": "r²SCAN", "program": "dft", "known_error": "On compounds other than oxides and halides in our tests, it missed measured formation enthalpies by 0.06 eV per atom and volumes by 1.6% on average. Its competing phases and elements may have used any of our builds. Put on one zero, their energies agreed within 0.13 meV per atom in nine of ten, but about one magnetic run in fifty ended in another state."}, "notes": ["A learned potential took the relaxation's first steps, and DFT finished it. No distortion of lower symmetry was looked for, except any that an order of spins or orbitals brings, so the crystal may be unstable against one.", "The hull is built from a list of measured and predicted phases of these elements, in the same method. Most of those were relaxed by a learned potential and then loosely by DFT, which in a few left the potential's cell as it was.", "In our tests the cohesive energies of 22 transition metals missed by 0.4 eV per atom on average, and a compound carries its elements' errors in proportion.", "A label such as S1 counts that element's sites, in the structure's order.", "Our list of phases has no other structure of this formula, so none was compared.", "The relaxed crystal is itself among the listed phases, one from the Materials Project.", "r²SCAN can choose the wrong magnetic order, or give one to a crystal that really has none."], "caution": "Some of these results are doubtful; see the notes after them.", "values": {"formation_energy_eV_per_atom": -1.292, "energy_above_hull_meV_per_atom": 42, "cohesive_energy_eV_per_atom": 4.47, "band_gap_eV": 0.28, "gap_is_direct": false, "least_direct_gap_eV": 0.42, "density_g_per_cm3": 3.16, "volume_Å3_per_atom": 19.13, "magnetic_order": "ferromagnetic", "kind_of_order_is_decided_in_this_method": true, "net_moment_μB_per_formula_unit": 9.0, "dimensions_of_bonding": 3, "is_polar": false, "nearest_neighbours_Å": {"Mg–S": 2.41, "Cr–S": 2.42, "V–S": 2.45}, "neighbours": {"Mg": "4 S (3 at 2.41 and 1 at 2.44 Å) [MgS₄ tetrahedron]", "Cr": "6 S at 2.42 Å [CrS₆ octahedron, angles 84 to 96°]", "V": "6 S (2 at 2.45 and 4 at 2.46 Å) [VS₆ octahedron, angles 82 to 98°]", "S1": "1 Mg at 2.44 Å and 3 V at 2.45 Å", "S2": "1 Mg at 2.41 Å, 1 Cr at 2.42 Å and 2 V at 2.46 Å"}, "shortest_distances_of_other_pairs_Å": {"V–V": 3.59, "Cr–V": 3.65}, "lowest_mixture_of_other_formulas": [{"formula": "V5S8", "space_group": "C2/m", "share_of_atoms": 0.348, "formation_energy_eV_per_atom": -1.2, "structure_is_from": "the Materials Project"}, {"formula": "MgCr2S4", "space_group": "Fd-3m", "share_of_atoms": 0.25, "formation_energy_eV_per_atom": -1.248, "structure_is_from": "the Materials Project"}, {"formula": "MgS", "space_group": "Fm-3m", "share_of_atoms": 0.214, "formation_energy_eV_per_atom": -1.677, "structure_is_from": "the Materials Project"}, {"formula": "V3S4", "space_group": "C2/m", "share_of_atoms": 0.188, "formation_energy_eV_per_atom": -1.304, "structure_is_from": "the Materials Project"}], "energy_above_that_mixture_meV_per_atom": 42}, "structure": {"cell": {"a": 7.176, "c": 18.021}, "sites": [["Mg", "6c", 0, 0, 0.3744], ["Cr", "3a", 0, 0, 0], ["V", "9d", 0.5, 0, 0.5], ["S", "6c", 0, 0, 0.2389], ["S", "18h", 0.1503, 0.8497, 0.0855]], "relaxed_in": "r²SCAN", "before_relaxation": {"source": "a calculated one from the Alexandria database", "space_group": "R3m", "cell": {"a": 7.149, "c": 18.047}, "sites": [["Mg", "3a", 0, 0, 0], ["Mg", "3a", 0, 0, 0.2496], ["Cr", "3a", 0, 0, 0.6097], ["V", "9b", 0.1791, 0.8209, 0.4512], ["S", "3a", 0, 0, 0.3854], ["S", "3a", 0, 0, 0.8641], ["S", "9b", 0.1466, 0.8534, 0.6993], ["S", "9b", 0.1804, 0.8196, 0.1933]]}}, "notes_on_the_results": {"notes": ["The crystal's relaxation began in space group R3m with 14 atoms in the primitive cell, and ended within 0.03 Å of the higher symmetry of space group R-3m.", "Through its 4 S, Mg shares corners with 3 Cr and 9 V. Through its 6 S, Cr shares edges with 6 V, and corners with 6 Mg. Through its 6 S, V shares edges with 2 Cr and 4 V, and corners with 6 Mg.", "The formation energy is relative to hcp Mg, antiferromagnetic bcc Cr, bcc V and orthorhombic S₈.", "The band gap is indirect, from a point near k = (0.03, 0.28, 1.47) to Γ. Both edges of the gap belong to the majority spin. The least direct gap within one spin lies at a point near k = (0.13, 0, 1.33). Here k is in the reciprocal axes of the conventional cell.", "Calculated moments can open a gap as narrow as this crystal's in one that is really a metal, as r²SCAN's do in TaSe₂, though a real gap may also be wider."]}, "run_times": {"relaxation_and_ground_state": ["The learned potential PET-OMat, first guess at the structure, which DFT may not use (14 atoms): 14 s on 4 vCPUs (AMD EPYC).", "r²SCAN single point, 7 runs: from 13 s (14 atoms, 4×4×4 k-mesh, light settings) to 35 s (14 atoms, 4×4×4 k-mesh, spin-polarised, light settings) on 4 vCPUs (AMD EPYC), summing to 2.7 min.", "r²SCAN single point, 6 runs (spin-polarised): from 8 s (14 atoms, 200 k-points) to 22 s (28 atoms, 32 k-points, light settings) on 16 vCPUs (AMD EPYC), summing to 93 s.", "r²SCAN relaxation, 4 runs (spin-polarised): from 12 s (14 atoms, 4×4×4 k-mesh, 3 steps) to 27 s (14 atoms, 4×4×4 k-mesh, 9 steps) on 16 vCPUs (AMD EPYC), summing to 68 s.", "r²SCAN single point with band energies, 3 runs (14 atoms, 162 k-points, spin-polarised): from 17 s (bands at 39 k-points) to 23 s (bands at 61 k-points) on 16 vCPUs (AMD EPYC), summing to 60 s.", "Together these used 71 vCPU-minutes."]}}